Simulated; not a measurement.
{"formula": "NbCuAl", "space_group": "Amm2", "property": "optical response and colour of a metal", "method": {"name": "r²SCAN", "program": "dft", "known_error": "In our tests on 21 metals, its reflectance near 633 nm missed the measured one by 4 percentage points in the median, but by 19 to 28 in copper, TiN and AuAl₂, and in an earlier test by 38 in VN."}, "notes": ["The spectrum is that of independent particles, without local fields or spin–orbit coupling. The free electrons' damping isn't calculated, but taken as 0.1 eV. The transitions between bands are smeared by 0.1 eV, and their lifetimes, which would smooth peaks and dips, are left out.", "A reflectance is a flat surface's at normal incidence, and the colour is that of its mirror reflection in daylight. They and ε are means over polarisations. The film is free-standing and has that mean ε, and the sunlight is AM1.5G. The sphere is far smaller than the wavelength, and a value for a range is a mean over photon energy.", "r²SCAN puts the filled d bands of Cu too high, so any transitions from them begin too low, in a true metal by some tenths of an eV.", "The lowest plasmon is taken as the first energy at which ε₁ rises through zero with an ε₂ under 2, or under 5 if that zero is sharp. The strongest peak of energy loss can lie far higher. Over 8 eV ε₁ often grazes zero, so the plasmon can be many eV wide, and another zero could have counted. Its energy hasn't been tested against measurement."], "structure": {"cell": {"a": 8.06, "b": 5.063, "c": 8.554}, "sites": [["Nb", "4c", 0.1821, 0, 0], ["Nb", "4c", 0.3121, 0, 0.3261], ["Cu", "2a", 0, 0, 0.492], ["Cu", "2b", 0.5, 0, 0.8236], ["Cu", "4d", 0, 0.2395, 0.2517], ["Al", "4c", 0.2368, 0, 0.668], ["Al", "4e", 0.5, 0.2419, 0.0685]], "relaxed_in": "r²SCAN", "starting_structure": "a calculated one from the Materials Project"}, "values": {"unscreened_plasma_energy_of_free_electrons_eV": 2.32, "least_unscreened_plasma_energy_over_polarisations_eV": 1.89, "polarisation_of_plasmon_and_onset": "along a", "lowest_plasmon_eV": 17.92, "interband_onset_eV": null, "reflectance_percent": {"450 nm": 49, "550 nm": 56, "633 nm": 58, "650 nm": 59}, "permittivity_at_633_nm": {"ε1": -3.5, "ε2": 22}, "interband_ε2": {"0.5 eV": 67, "0.75 eV": 56, "1 eV": 53, "1.25 eV": 51, "1.5 eV": 33, "2 eV": 21, "3 eV": 14, "5 eV": 10}, "plasmonic_quality_−ε1/ε2_at_633_nm": 0.16, "colour_CIELAB": {"L*": 80, "a*": -1, "b*": 6, "C*": 6}, "sunlight_absorbed_by_an_opaque_piece_percent": 39, "daylight_through_a_10_nm_film_percent": 23, "width_of_hyperbolic_range_eV": 0.0, "absorption_of_a_small_sphere_in_water_um2_per_um3": {"400 to 700 nm": 16, "700 to 1350 nm": 3.7}, "mean_interband_ε2_from_800_to_2500_nm": 52}, "ground_state": {"method": "r²SCAN", "program": "dft", "energy_above_hull_meV_per_atom": 35, "magnetic_order": "none"}, "notes_on_the_results": {"notes": ["The free electrons' plasma energy is 2.32 eV (2.9 along a, 2.0 along b and 1.9 along c). The plasmon is given for light polarised along a, where the crystal conducts best. That polarisation's ε₁ first rises through zero at 0.42 eV, but with an ε₂ of 91 that is too damped to count as a plasmon. The lowest zero that is sharp, or has little loss, is the plasmon at 17.92 eV.", "For light polarised along a, the ε₂ of the transitions between bands is already over 1 at 0.3 eV, the lowest energy that is looked at, so no onset is given. A clear window, in which it stays under 1 just above the plasmon, is looked for only where the plasmon lies under 5 eV.", "At 633 nm, depending on the polarisation, it reflects 59% along a, 57% along b and 59% along c, a contrast of 2 points.", "The absorption of a small sphere of it in water has no strong, clear peak between 0.5 and 5 eV, but rises to 46 μm² per μm³ by 5 eV. The sphere's plasmon needs ε₁ near −3.5 and a small ε₂.", "From 4.93 eV to 6.06 eV, ε₁ is negative for one polarisation and positive for another, and that is the widest of several such stretches. But to count as hyperbolic it has to be larger in size than ε₂ in both, and no such range is 0.05 eV wide. Within that stretch it comes nearest at 5.76 eV, where ε is 1.2 + 9.0i along a, −0.67 + 8.5i along b and −1.6 + 8.1i along c.", "The remaining notes are on the crystal's structure and ground state.", "The crystal lies 35 meV per atom above another structure of this formula, one from our own calculations in space group Cmcm."]}, "run_times": {"this_property": ["r²SCAN single point with independent-particle optics (12 atoms, 360 k-points, 180-point k-mesh for the optics, 146 bands, k·p interpolation between the k-points): 94 s on 4 vCPUs (AMD EPYC)."]}}